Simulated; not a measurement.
{"formula": "MgZnSe2", "space_group": "P-4m2", "property": "a dopant's or impurity's charge states, levels and formation energy", "of": {"defect": "Si on Mg's site"}, "series": ["Guests on Mg's site in MgZnSe2 (P-4m2)", "Si on Mg's site in different crystals"], "results": {"r²SCAN+rVV10": {"method": {"name": "r²SCAN+rVV10 supercell at one k-point, searched from several starting structures in PBEsol, corrected for its size, and set against HSE06's band edges, with the energies of the states that are stable or nearly so from a larger supercell of 96 atoms", "program": "VASP 6.6.1 for the supercells and the alignment of the band edges, and our DFT code for the host's permittivities, gap in HSE06 and competing phases, with our own scripts for the search, the relaxations and the size correction", "known_error": "As it's run here, against 16 measured levels of s and p elements on a site (12 in Si or Ge), this method was 0.09 eV off on average, or 7% of the gap (34% at worst), where guessing mid-gap is 31% off. That passed our mark. It gave no value for 2 more. The tests of the method as it's run here weren't blind: the calculation, and our rules for which values count, were refined after results on those cases had been seen, though nothing was fitted to them. Formation energies were checked only for 8 interstitial 3d metals in Si, and were 0.43 eV (16%) from measured ones on average, and mostly too low.", "formation_energies": "They are VASP's, all lowered by 0.05 eV, which is our DFT code's difference from it on single points at a charge of +2, each with its own elements. That is because VASP's PAW files here are lighter."}, "values": {"host_band_gap_in_HSE06_eV": 2.94, "stable_charges": [2, 0], "further_charges_may_be_stable": true, "transition_levels": [{"charges": "+2/0", "above_valence_band_eV": 1.97, "below_conduction_band_eV": 0.98}], "formation_energy_with_fermi_level_at_valence_band_top_eV": {"+2": -1.86, "+1": 0.15, "0": 2.08, "-1": 5.32, "-2": 8.77}, "formation_energy_with_fermi_level_in_mid_gap_eV": 1.09, "growth_for_these_energies": {"favours_the_defect": "most", "chemical_potentials_from_elements_at_0_K_eV": {"Si": 0.0, "Mg": -2.1}, "in_equilibrium_with": ["the phases into which the crystal would decompose, in its place", "elemental Si", "solid Mg₂SiSe₄ from the Materials Project", "solid MgSe from the Materials Project"]}, "capture_of_a_carrier": {"charge_before": 0, "captures": "hole", "zero_phonon_line_eV": 1.93, "relaxation_energy_eV": 1.24, "mean_phonon_energy_meV": null, "huang_rhys_factor": null, "classical_barrier_to_nonradiative_capture_eV": null, "emission_peak_if_radiative_eV": 0.69, "emission_width_at_300_K_eV": 0.61}}, "bader_charges": {"method": "Bader's partition of r²SCAN+rVV10's density in our DFT code, on VASP's structures and spins, in units of e. They are usually much smaller than formal charges.", "by_the_cell's_charge": {"+2": {"guest": 2.14, "atom_that_it_replaces": 1.65, "nearest_neighbours": [{"element": "Se", "count": 4, "mean_charge": -1.12, "in_the_perfect_crystal": -1.25}]}, "0": {"guest": 0.86, "atom_that_it_replaces": 1.65, "nearest_neighbours": [{"element": "Mg", "count": 1, "mean_charge": 1.65, "in_the_perfect_crystal": 1.64}, {"element": "Se", "count": 3, "mean_charge": -1.05, "in_the_perfect_crystal": -1.25}]}}}, "second_code": {"method": "Our DFT code repeated the stable states in r²SCAN+rVV10 as single points on VASP's structures and spins, with its own PAW files and its own energies of the elements. It then searched each for a lower electronic state, with the spin free and the atoms held. The structures, the band edges, any change in a larger supercell and any hydrogen-like estimate are taken from the first calculation, so those aren't checked.", "levels_above_valence_band": {"(+2/0)": {"VASP_eV": 1.97, "dft_eV": 1.97, "difference_as_percent_of_the_gap": 0.3}}, "formation_energy_from_the_elements_in_mid_gap": {"VASP_eV": 3.24, "dft_eV": 3.19, "difference_as_percent": -1.6}, "search_by_charge": {"+2": "It found no state more than 0.05 eV lower.", "0": "It found no state more than 0.05 eV lower."}}, "g0w0": {"method": "Our DFT code ran G₀W₀ from r²SCAN, without spin–orbit coupling, on the host's own cell, with a k-mesh of 4×4×3, and on the defect's closed shells, with the supercell's 48 sites and one k-point. A closed shell's quasiparticle gives the level with the atoms held, and our own code corrects that for the cell's size, taking its charge as a point. VASP's energy of the relaxation that follows is added where an electron leaves, and subtracted where one arrives. A level that takes several electrons at once is the mean of its steps. These levels weren't converged in the cell's size or checked against measurements, and a d or f level can depend strongly on the functional from which G₀W₀ starts.", "host's_gap_eV": 3.52, "levels": {"(+2/0)": {"r²SCAN+rVV10's_level_as_percent_of_HSE06's_gap": 67, "G₀W₀'s_level_above_its_valence_band_eV": 2.29, "as_percent_of_its_gap": 65, "steps": [{"from_charge": 2, "to_charge": 1, "G₀W₀'s_level_with_the_atoms_held_eV": 3.01, "r²SCAN+rVV10's_relaxation_energy_eV": 0.62, "change_in_a_larger_supercell_eV": 0.01}, {"from_charge": 0, "to_charge": 1, "G₀W₀'s_level_with_the_atoms_held_eV": 0.92, "r²SCAN+rVV10's_relaxation_energy_eV": 1.24, "change_in_a_larger_supercell_eV": 0.02}]}}}}, "HSE06": {"method": {"name": "HSE06 supercell at one k-point, with the atoms relaxed from where r²SCAN+rVV10 left them after a search in PBEsol, and corrected for its size, with r²SCAN+rVV10's changes of energy in a larger supercell of 96 atoms", "program": "Our DFT code, after the semilocal runs in VASP 6.6.1, with our own scripts for the search, the relaxations and the size correction", "known_error": "As it's run here, against 18 measured levels of s and p elements on a site (13 in Si or Ge), this method was 0.08 eV off on average, or 9% of the gap (36% at worst), and mostly too high, where guessing mid-gap is 32% off. That passed our mark. The tests of the method as it's run here weren't blind: the calculation, and our rules for which values count, were refined after results on those cases had been seen, though nothing was fitted to them."}, "values": {"host_band_gap_eV": 2.94, "stable_charges": [2, 0], "transition_levels": [{"charges": "+2/0", "above_valence_band_eV": 2.05, "below_conduction_band_eV": 0.89}]}}, "DD-RSH-CAM": {"method": {"name": "DD-RSH-CAM supercell at one k-point, with the atoms relaxed from where r²SCAN+rVV10 left them after a search in PBEsol, and corrected for its size, with r²SCAN+rVV10's changes of energy in a larger supercell of 96 atoms", "program": "Our DFT code, after the semilocal runs in VASP 6.6.1, with our own scripts for the search, the relaxations and the size correction", "known_error": "As it's run here, against 16 measured levels of s and p elements on a site (13 in Si or Ge), this method was 0.10 eV off on average, or 10% of the gap (42% at worst), and mostly too high, where guessing mid-gap is 31% off. That passed our mark. It gave no value for 2 more. The tests of the method as it's run here weren't blind: the calculation, and our rules for which values count, were refined after results on those cases had been seen, though nothing was fitted to them."}, "values": {"host_band_gap_eV": 3.75, "stable_charges": [2, 0], "transition_levels": [{"charges": "+2/0", "above_valence_band_eV": 2.51, "below_conduction_band_eV": 1.24}]}}}, "agreement": "The functionals r²SCAN+rVV10, HSE06 and DD-RSH-CAM agree that this defect can turn positive (a donor level), and that it is stable at a charge of +2 and 0. A level counts here however deep it is, and needn't dope the crystal. Further charges may be stable in r²SCAN+rVV10. The one level that can be compared is (+2/0): r²SCAN+rVV10, HSE06 and DD-RSH-CAM put it 67%, 70% and 67% of the way up their gaps, and differ by 3% of the gap. These results aren't independent: the hybrids start from r²SCAN+rVV10's structures and spins, or from each other's, and try no other charge, and r²SCAN+rVV10 takes HSE06's band edges.", "formation_energy_from_the_elements_in_mid_gap": {"about": "The guest comes from its element at 0 K, and any atom that it replaces returns to its own, so no compound limits their chemical potentials. The Fermi level is in the middle of HSE06's gap, and each method has its own lowest charge there. The elements have r²SCAN's structures and magnetic orders in each method, but for weak moments and moves worth under 0.05 eV, and any change that r²SCAN found in a larger supercell is added in each. Unless it's noted otherwise, the r²SCAN and rev-vdW-DF2 values are VASP's, shifted by our DFT code's difference from it on single points in r²SCAN. The HSE06 value comes from the same code and supercells as its levels, with no dispersion forces. The rev-vdW-DF2 value comes from single points in VASP on r²SCAN's structures and spins, at each charge within 0.5 eV of the lowest in r²SCAN. HSE06's and rev-vdW-DF2's formation energies haven't been checked against measurements.", "r²SCAN+rVV10": {"program": "VASP, shifted towards our DFT code", "charge": 2, "energy_eV": 3.19}, "HSE06": {"program": "our DFT code", "charge": 2, "energy_eV": 2.95, "by_charge_with_fermi_level_at_valence_band_top_eV": {"+2": 0.01, "0": 4.11}}, "rev-vdW-DF2": {"program": "VASP, shifted towards our DFT code", "charge": 2, "energy_eV": 2.84}, "agreement": {"on_the_sign": "they agree", "spread_eV": 0.35, "spread_as_percent_of_the_mean_size": 12}}, "explaining_quantities": {"about": "These are for the first supercell, and the charges that came out stable, except those whose energy is only an estimate. Each functional relaxes from the last one's structure, and stops once it's predicted to gain under 8 meV more (16 in r²SCAN, after its first step), so distances may be a few hundredths of an Å off its own minimum, or still the last one's. One k-point can split bonds that should be equal, by as much as 6% for a soft centre in a narrow gap, and so a splitting of that size doesn't show a real distortion. A guest's move off its site may be false too. Orbitals are Kohn–Sham ones at the supercell's one k-point, which misses the band edges, and count from that functional's own valence-band top with no correction for the cell's charge, so they aren't transition levels. The nearest atoms needn't all be bonded.", "host_band_edges_on_r²SCAN+rVV10's_structure_with_the_mean_potentials_aligned": {"r²SCAN+rVV10": {"valence_band_top_eV": 0.0, "conduction_band_bottom_eV": 2.42}, "HSE06": {"valence_band_top_eV": -0.35, "conduction_band_bottom_eV": 2.6}}, "host_static_permittivity_in_r²SCAN_principal_values": [7.8, 8.1, 8.1], "r²SCAN+rVV10": {"moments_and_shares": "within VASP's atomic spheres", "nearest_atoms_of_the_replaced_atom_Å": {"Se": [2.55, 2.55, 2.55, 2.55]}, "by_charge": {"+2": {"no_atom_moved_in_this_functional": true, "nearest_atoms_Å": {"Se": [2.32, 2.32, 2.33, 2.33]}, "guest_off_its_site_Å": 0.01, "largest_move_of_a_host_atom_Å": 0.23, "the_cell's_moment_μB": 0, "highest_filled_orbital": {"eV": -0.31, "percent_on_the_guest": 0}, "lowest_empty_orbital": {"eV": 2.61, "percent_on_the_guest": 28}}, "0": {"nearest_atoms_Å": {"Se": [2.42, 2.43, 2.49], "Mg": [2.9]}, "guest_off_its_site_Å": 1.56, "largest_move_of_a_host_atom_Å": 0.19, "the_cell's_moment_μB": 0, "highest_filled_orbital": {"eV": 0.72, "percent_on_the_guest": 30}, "lowest_empty_orbital": {"eV": 3.16, "percent_on_the_guest": 29}}}}, "HSE06": {"moments_and_shares": "Hirshfeld's and Voronoi's, in our DFT code", "nearest_atoms_of_the_replaced_atom_Å": {"Se": [2.54, 2.54, 2.54, 2.54]}, "by_charge": {"+2": {"nearest_atoms_Å": {"Se": [2.3, 2.31, 2.31, 2.31]}, "guest_off_its_site_Å": 0.01, "largest_move_of_a_host_atom_Å": 0.24, "the_cell's_moment_μB": 0, "highest_filled_orbital": {"eV": -0.33, "percent_on_the_guest": 0}, "lowest_empty_orbital": {"eV": 3.31, "percent_on_the_guest": 19}}, "0": {"nearest_atoms_Å": {"Se": [2.4, 2.41, 2.46], "Mg": [2.89]}, "guest_off_its_site_Å": 1.56, "largest_move_of_a_host_atom_Å": 0.22, "the_cell's_moment_μB": 0, "highest_filled_orbital": {"eV": 0.85, "percent_on_the_guest": 33}, "lowest_empty_orbital": {"eV": 3.79, "percent_on_the_guest": 25}}}}, "DD-RSH-CAM": {"moments_and_shares": "Hirshfeld's and Voronoi's, in our DFT code", "nearest_atoms_of_the_replaced_atom_Å": {"Se": [2.54, 2.54, 2.54, 2.54]}, "by_charge": {"+2": {"nearest_atoms_Å": {"Se": [2.29, 2.29, 2.3, 2.3]}, "guest_off_its_site_Å": 0.01, "largest_move_of_a_host_atom_Å": 0.25, "the_cell's_moment_μB": 0, "highest_filled_orbital": {"eV": -0.34, "percent_on_the_guest": 0}, "lowest_empty_orbital": {"eV": 4.06, "percent_on_the_guest": 20}}, "0": {"nearest_atoms_Å": {"Se": [2.39, 2.4, 2.44], "Mg": [2.9]}, "guest_off_its_site_Å": 1.55, "largest_move_of_a_host_atom_Å": 0.21, "the_cell's_moment_μB": 0, "highest_filled_orbital": {"eV": 1.0, "percent_on_the_guest": 34}, "lowest_empty_orbital": {"eV": 4.55, "percent_on_the_guest": 26}}}}}, "structure": {"host": {"relaxed_in": "r²SCAN+rVV10", "relaxed_by": "our DFT code", "cell": {"a": 4.081, "c": 5.816}, "sites": [["Mg", "1a", 0, 0, 0], ["Zn", "1c", 0.5, 0.5, 0.5], ["Se", "2g", 0, 0.5, 0.2628]], "starting_structure": "an ordered model of a disordered alloy, made by putting other elements into a structure from the Materials Project or the Crystallography Open Database and relaxing it with the learned potential PET-OMat"}, "defect_in_r²SCAN+rVV10": {"supercell_vectors_Å": [[-4.081, -8.161, -5.816], [4.081, -8.161, 5.816], [-8.161, 4.081, 5.816]], "the_16_nearest_atoms_from_the_guest_by_charge_Å": {"+2": [["Se", 1.87, 0.01, -1.38], ["Se", 0.01, -1.87, 1.37], ["Se", -1.86, 0.01, -1.39], ["Se", -0.01, 1.87, 1.39], ["Mg", -4.06, 0.04, 0.08], ["Zn", 1.97, -2.12, -2.88], ["Mg", 4.1, -0.02, 0.04], ["Zn", 2.14, 1.97, 2.9], ["Zn", -2.13, -1.99, 2.89], ["Zn", 2.14, -1.97, 2.91], ["Mg", -0.02, -4.12, -0.06], ["Zn", -1.97, 2.15, -2.91], ["Zn", 2.0, 2.16, -2.88], ["Zn", -1.98, -2.13, -2.92], ["Zn", -2.14, 1.98, 2.92], ["Mg", 0.0, 4.13, -0.03]], "0": [["Se", -1.29, -1.95, 0.62], ["Se", -1.29, 1.95, 0.63], ["Se", 0.65, -0.04, -2.4], ["Mg", 2.77, -0.03, -0.87], ["Zn", 0.81, 2.06, 2.07], ["Zn", 0.8, -2.08, 2.06], ["Se", 0.77, -0.01, 3.45], ["Se", 2.84, 2.04, 0.64], ["Se", 2.84, -2.09, 0.66], ["Se", -3.16, -0.01, -2.31], ["Mg", -1.27, 4.04, -0.91], ["Mg", -1.28, -4.05, -0.91], ["Zn", 0.7, 2.04, -3.79], ["Zn", 0.69, -2.1, -3.82], ["Zn", -3.4, -2.02, 2.01], ["Zn", -3.41, 1.99, 2.03]]}}}, "notes": {"on all the methods": ["Charges from +2 to −2 were calculated, in a supercell of 48 atoms whose images lie 10.8 Å apart. There, at one mean-value k-point, away from Γ, VASP relaxed 50 defect structures with PBEsol, and then, with r²SCAN+rVV10, the best at each charge that the defect held. A relaxation stops, often at its first step in the second functional, once it is predicted to gain under 4 meV more in the first or 8 meV in the second (16 after its first step), and that gain is counted. One that runs out of steps may have up to 50 meV left. The size correction (after Kumagai and Oba) uses a static permittivity of 7.8 to 8.1 by axis. Of the structures in PBEsol, 24 began from random distortions, at charges of +2, +1, 0 and −1. Where PBEsol left other forms near the best there, the lowest few were relaxed in r²SCAN+rVV10 too. Last, nine in PBEsol began from the best structure of a nearby charge. That stage found no clearly lower state that is counted.", "Only the nearest neighbours are listed, so longer bonds may be left out.", "Every value leaves out spin–orbit coupling, which in r²SCAN+rVV10 narrows the host's gap by 0.12 eV (5%).", "The host was relaxed with its symmetry kept. On a coarser k-mesh that both codes took, VASP's gap with the supercell's PAW files differs from our DFT code's in HSE06 by −0.015 eV (−0.5%), and in DD-RSH-CAM by −0.023 eV (−0.6%).", "DD-RSH-CAM's share of exact exchange comes from the electronic permittivity in r²SCAN, and wasn't made self-consistent. Fitted to the screening in the random-phase approximation on r²SCAN's bands, its inverse range is 1.19 Å⁻¹.", "The search can still miss a lower structure. In 91 settled defects of a random sample, twelve further random starting structures at each charge that they held lowered the least energy at some Fermi level by over 0.1 eV in 11, in r²SCAN's first supercell. The median of those falls was 0.4 eV (17% of the gap), and the largest 1.9 eV. Counting unstable charges too, 27 of 424 states fell by over 0.1 eV. This record's values include no such further random structures.", "To scale any error here, 0.1 eV is 3.4% of this crystal's gap in HSE06. The tests and other runs of ours that the methods' notes cite mostly used earlier builds of the programs."], "on r²SCAN+rVV10": ["Aligned by the mean electrostatic potential, HSE06's valence-band top lies 0.35 eV below r²SCAN+rVV10's, and its conduction-band bottom 0.18 eV above r²SCAN+rVV10's, whose gap is 2.42 eV with the supercell's settings. Unless it is said below, a deep level stays put while those edges move, so its depth changes by that edge's shift.", "With r²SCAN+rVV10, VASP also relaxed the states that are stable or nearly so in a larger supercell, of 96 atoms whose images lie 14.2 Å apart, and corrected them likewise. That changed their energies by −0.02 eV at +2, −0.01 eV at +1, +0.01 eV at 0 and +0.04 eV at −1. The results include those changes, while the structures and the relaxation that follows a capture are the first cell's. Any other charge takes the change of the nearest one that was repeated. Counting from the valence-band top, the first cell alone gave (+2/0) at 1.95 eV.", "The level (+2/0) takes more than one electron at once, but there the charge +1 lies 0.04 eV higher, so near that a negative U isn't shown. No negative state was found to be stable in the gap (though the crossing (0/−1) lies only 0.30 eV inside the conduction band).", "At a charge of +2, it has 4 Se at 2.32 Å, where Mg had 4 Se at 2.55 Å. At a charge of 0, it has 3 Se at 2.42 to 2.49 Å and 1 Mg at 2.90 Å, where Mg had 4 Se at 2.55 Å (of which 1 Se is now 3.92 Å away), and lies 1.6 Å off the site.", "These energies put the crystal 29 meV per atom above its competing phases of other formulas, which is within the functional's error, so it is taken as level with them, which narrows the chemical potentials' range or fixes them.", "At a charge of 0 the defect can capture a hole from the valence-band top, which frees 1.93 eV. The atoms then rearrange, by 8.7 amu^½ Å in mass-weighted distance, and give 1.24 eV to phonons, so the emission peaks at 0.69 eV. Of that relaxation, 0.09 eV is the correction for the cell's size, mostly for the ions' polarisation beyond it. The motion and its forces are only those within the cell. An atom moves by 1.5 Å or more, even to the nearest copy of the final structure. Any error in HSE06's gap passes into these energies. This capture is at the level (+1/0), 1.93 eV above the valence-band top and 1.01 eV below the conduction-band bottom. That isn't among the levels above, since the state at a charge of +1 misses being stable by 0.04 eV where it comes nearest. In that state, with one unpaired electron and 75% of the atoms' spin on one Si and three Se, it has 4 Se at 2.46 to 2.49 Å, where Mg had 4 Se at 2.55 Å. One pair of parabolas doesn't describe so long a move, so the phonons' energy, the Huang–Rhys factor and the barrier can't be trusted. In our tests of an earlier version of this method in GaN, emission peaks were 0.15 to 0.9 eV too low, or 4 to 26% of its gap.", "With the Fermi level less than 0.93 eV above the valence-band top its energy is below zero, so it would form until it had pushed the Fermi level back.", "HSE06 often makes so wide a gap too narrow, by a few tenths of an eV or, in the widest, by over 2 eV, so levels may lie further from one edge or both than is given, and one just inside the true gap may be missed. The edges' error also passes into the formation energies of charged states, and of those with a shallow or localised carrier.", "The chemical potentials rest on energies at 0 K in r²SCAN+rVV10, by our DFT code, of the elements, the host and any competing phases, each relaxed within its symmetry and searched for lower magnetic states in small cells. Those phases were picked from lists of known and predicted crystals by earlier calculations and learned potentials' estimates, so one may have been missed. Unmeasured cells that seem to be only the host with a little of the guest weren't counted."], "on HSE06": ["Our DFT code then relaxed the perfect cell and five of the defect's structures in HSE06, on the same lattice but without dispersion forces. The perfect cell's atoms moved by up to 0.01 Å, which gained 0.00 eV, and the defect's structures were given the same moves beforehand. The valence-band top and the gap of 2.94 eV are HSE06's by our DFT code for the crystal's own cell, whose atoms were relaxed likewise, but on a k-mesh and with its symmetry kept. That hardly changed the gap.", "At each structure's end our DFT code searched for a lower electronic state, with the net spin free. The atoms were held in that search, so it can miss a state that is lower only once they have moved. For the states that count it found none more than 0.03 eV lower.", "With r²SCAN+rVV10, VASP also relaxed the states that are stable or nearly so in a larger supercell, of 96 atoms whose images lie 14.2 Å apart, and corrected them likewise. That changed their energies by −0.02 eV at +2, −0.01 eV at +1, +0.01 eV at 0 and +0.04 eV at −1. HSE06 wasn't run in that cell, and its energies at those charges are given the same changes. Any other charge takes the change of the nearest one that was repeated.", "As the Fermi level rises through the gap, the defect's charge goes from +2 to 0. (+2/0) lies 2.05 eV above the valence-band top and 0.89 eV below the conduction-band bottom. It takes more than one electron at once (negative U), and there the charge +1 lies 0.10 eV higher. No negative state was found to be stable in the gap (though the crossing (0/−1) lies only 0.42 eV inside the conduction band).", "Counting from the valence-band top, the study from r²SCAN+rVV10's energies, in the same gap, has (+2/0) at 1.97 eV.", "At a charge of +2, it has 4 Se at 2.31 Å, where Mg had 4 Se at 2.55 Å. At a charge of 0, it has 3 Se at 2.40 to 2.46 Å and 1 Mg at 2.89 Å, where Mg had 4 Se at 2.55 Å (of which 1 Se is now 3.89 Å away), and lies 1.6 Å off the site.", "The defect's own relaxation in HSE06 gained 0.01 eV at +2, 0.00 eV at +1, 0.01 eV at 0, 0.00 eV at −1 and 0.01 eV at −2.", "The following capture's numbers are only for information, and aren't settled, since one of its two states isn't counted as stable. At a charge of 0 the defect can capture a hole from the valence-band top, which frees 1.95 eV. The atoms then rearrange, by 8.9 amu^½ Å in mass-weighted distance, and give 1.29 eV to phonons, so the emission peaks at 0.66 eV. Of that relaxation, 0.09 eV is the correction for the cell's size, mostly for the ions' polarisation beyond it. The motion and its forces are only those within the cell. An atom moves by 1.5 Å or more, even to the nearest copy of the final structure. By the forces that set off that motion, the phonons' mean energy is 20 meV, and so the Huang–Rhys factor is 66. That makes the band 0.37 eV wide at half its height in the cold, and 0.62 eV at 300 K. The two states' parabolas cross 0.09 eV up, which is the classical barrier to capture without light. Any error in HSE06's gap passes into these energies. This capture is at the level (+1/0), 1.95 eV above the valence-band top and 0.99 eV below the conduction-band bottom. That isn't among the levels above, since the state at a charge of +1 misses being stable by 0.10 eV where it comes nearest. In that state, with one unpaired electron and 77% of the atoms' spin on one Si and four Se, it has 4 Se at 2.45 to 2.48 Å, where Mg had 4 Se at 2.55 Å.", "HSE06 often makes so wide a gap too narrow, by a few tenths of an eV or, in the widest, by over 2 eV, so levels may lie further from one edge or both than is given, and one just inside the true gap may be missed."], "on DD-RSH-CAM": ["Our DFT code then relaxed the perfect cell and five of the defect's structures in DD-RSH-CAM, on the same lattice but without dispersion forces. The perfect cell's atoms moved by up to 0.02 Å, which gained 0.04 eV, and the defect's structures were given the same moves beforehand. The valence-band top and the gap of 3.75 eV are DD-RSH-CAM's by our DFT code for the crystal's own cell, whose atoms were relaxed likewise, but on a k-mesh and with its symmetry kept. That widened the gap by 0.01 eV. DD-RSH-CAM's share of exact exchange falls from 100% at short range to 19% at long range, which is the inverse of the crystal's electronic permittivity, and is half way between at 0.4 Å.", "At each structure's end our DFT code searched for a lower electronic state, with the net spin free. The atoms were held in that search, so it can miss a state that is lower only once they have moved. For the states that count it found none more than 0.03 eV lower.", "With r²SCAN+rVV10, VASP also relaxed the states that are stable or nearly so in a larger supercell, of 96 atoms whose images lie 14.2 Å apart, and corrected them likewise. That changed their energies by −0.02 eV at +2, −0.01 eV at +1, +0.01 eV at 0 and +0.04 eV at −1. DD-RSH-CAM wasn't run in that cell, and its energies at those charges are given the same changes. Any other charge takes the change of the nearest one that was repeated.", "As the Fermi level rises through the gap, the defect's charge goes from +2 to 0. (+2/0) lies 2.51 eV above the valence-band top and 1.24 eV below the conduction-band bottom. It takes more than one electron at once (negative U), and there the charge +1 lies 0.12 eV higher. No negative state was found to be stable in the gap (though the crossing (0/−1) lies only 0.08 eV inside the conduction band).", "Counting from the valence-band top, the study from r²SCAN+rVV10's energies, in HSE06's gap of 2.9 eV, has (+2/0) at 1.97 eV. That puts (+2/0) 0.98 eV below HSE06's conduction-band bottom.", "At a charge of +2, it has 4 Se at 2.29 Å, where Mg had 4 Se at 2.54 Å. At a charge of 0, it has 3 Se at 2.39 to 2.44 Å and 1 Mg at 2.90 Å, where Mg had 4 Se at 2.54 Å (of which 1 Se is now 3.88 Å away), and lies 1.6 Å off the site.", "At a charge of −2 it can rearrange, but the best such structure that was found misses being stable by 0.46 eV where it comes nearest: it has 1 Zn at 2.45 Å and 3 Se at 2.57 to 2.71 Å, where Mg had 4 Se at 2.54 Å (of which 1 Se is now 3.26 Å away), and lies 0.9 Å off the site, and one Zn atom has moved 1.1 Å towards the defect's site.", "The defect's own relaxation in DD-RSH-CAM gained 0.01 eV at +2, 0.00 eV at +1, 0.01 eV at 0, 0.01 eV at −1 and 0.03 eV at −2.", "The following capture's numbers are only for information, and aren't settled, since one of its two states isn't counted as stable. At a charge of 0 the defect can capture a hole from the valence-band top, which frees 2.39 eV. The atoms then rearrange, by 8.8 amu^½ Å in mass-weighted distance, and give 1.32 eV to phonons, so the emission peaks at 1.07 eV. Of that relaxation, 0.09 eV is the correction for the cell's size, mostly for the ions' polarisation beyond it. The motion and its forces are only those within the cell. An atom moves by 1.5 Å or more, even to the nearest copy of the final structure. By the forces that set off that motion, the phonons' mean energy is 21 meV, and so the Huang–Rhys factor is 63. That makes the band 0.39 eV wide at half its height in the cold, and 0.63 eV at 300 K. The two states' parabolas cross 0.22 eV up, which is the classical barrier to capture without light. Any error in DD-RSH-CAM's gap passes into these energies. This capture is at the level (+1/0), 2.39 eV above the valence-band top and 1.36 eV below the conduction-band bottom. That isn't among the levels above, since the state at a charge of +1 misses being stable by 0.12 eV where it comes nearest. In that state, with one unpaired electron and 78% of the atoms' spin on one Si and four Se, it has 4 Se at 2.45 to 2.47 Å, where Mg had 4 Se at 2.54 Å."]}, "run_times": ["HSE06 single point, with a search for lower states, in our DFT code, 2 runs (48 atoms): 129 to 194 s each on 8 vCPUs (AMD EPYC).", "HSE06 relaxation, with a search for lower states, in our DFT code, 6 runs (48 atoms): 86 to 715 s each on 8 vCPUs (AMD EPYC, Intel Xeon).", "HSE06 band edges of the host in our DFT code (4 atoms): 5 s on 16 vCPUs (AMD EPYC).", "HSE06 relaxation of the host's own cell in our DFT code (4 atoms): 27 s on 8 vCPUs (Intel Xeon).", "HSE06 band edges of the host in our DFT code (4 atoms): 19 s on 8 vCPUs (Intel Xeon).", "DD-RSH-CAM single point, with a search for lower states, in our DFT code, 2 runs (48 atoms): 196 to 221 s each on 8 vCPUs (AMD EPYC).", "DD-RSH-CAM relaxation, with a search for lower states, in our DFT code, 6 runs (48 atoms): 173 to 787 s each on 8 vCPUs (AMD EPYC, Intel Xeon).", "DD-RSH-CAM band edges of the host in our DFT code (4 atoms): 6 s on 16 vCPUs (AMD EPYC).", "DD-RSH-CAM relaxation of the host's own cell in our DFT code (4 atoms): 16 s on 8 vCPUs (Intel Xeon).", "DD-RSH-CAM band edges of the host in our DFT code (4 atoms): 14 s on 8 vCPUs (Intel Xeon).", "HSE06 single point of a reference in our DFT code, 2 runs (2 atoms): 7 to 17 s each on 8 vCPUs (AMD EPYC).", "r²SCAN+rVV10 single point, with a search for lower states, in our DFT code, 3 runs (48 atoms): 41 to 103 s each on 8 vCPUs (AMD EPYC, Intel Xeon).", "r²SCAN+rVV10 single point of a reference in our DFT code, 2 runs (2 atoms): 3 to 5 s each on 8 vCPUs (AMD EPYC, Intel Xeon).", "G₀W₀ of the host in our DFT code (4 atoms): 22 s on 16 vCPUs (Intel Xeon).", "G₀W₀ of a doped supercell in our DFT code, 2 runs (48 atoms): 265 to 396 s each on 16 vCPUs (AMD EPYC, Intel Xeon)."]}